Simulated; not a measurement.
{"formula": "Rb4La3AcTe8", "space_group": "R-3m", "property": "orbital make-up of the electronic states", "method": {"name": "r²SCAN+rVV10, with Löwdin's projections of the states", "program": "our DFT code", "known_error": "In our tests on 61 crystals, our DFT code and VASP agreed within 0.05 eV on a centre and 1 point on a share nine times in ten, but another choice of orbitals often changes a share by 10 to 60% of itself, and typically moves a centre by 0.1 eV, or by 0.3 for an early metal's d and 0.7 for a metal's p."}, "notes": ["Our DFT code projects the states on free atoms' orbitals, made orthogonal by Löwdin's method, and our own script averages over energy, so counts and shares are approximate.", "A shell's centre is the mean energy of the middle 80% of its filled states, over all its element's atoms, and its marks are the means around their 10% and 90% points. Its count includes its share of the bonds, so a formally empty shell has one too.", "Energies are from the valence-band top, and states are counted down to −12 eV, or −17 for Rb 4p, La 5d, Ac 6d, Te 5s and Te 5p. A shell may have gaps between its marks, so its centre is a mean and needn't be a level. Weight in a distant band can pull a mark far out, and the centre too.", "The shares of the highest filled and the lowest empty state are means over any states that are degenerate with them. Those within 0.3 eV can differ, since a flatter band nearby can outweigh that state.", "The rest of the states lies in shells that aren't named, such as most elements' outer s, or in no orbital, as between the atoms. Most metals' empty p shells aren't projected on, so their neighbours' counts and shares take in part of that weight.", "The d shells of La and Ac are wide enough to take in part of the neighbours' states, so their weight in the filled states can be too high.", "The f shell of La is empty in the free atom, so its count is mixed in from other states, and its weight in the filled states depends much on the projection.", "The f shell of Ac is empty in the free atom, so its count is mixed in from other states, and its weight in the filled states depends much on the projection.", "r²SCAN puts the empty f levels of La too low, so their share of the lowest empty states can be too high.", "These states are calculated without spin–orbit coupling, which would split Rb 4p and Te 5p.", "The remaining notes are on the crystal's structure and ground state.", "The gap in r²SCAN+rVV10 is typically 20 to 30% too narrow, by our tests.", "With spin–orbit coupling a gap in r²SCAN+rVV10 is usually too narrow, so it needn't be nearer the real one than the gap without."], "values": {"filled_shells": {"Rb 4p": {"electrons_per_atom": 6.0, "centre_eV": -10.66, "lower_mark_eV": -10.8, "upper_mark_eV": -10.3}, "La 5d": {"electrons_per_atom": 1.8, "centre_eV": null, "lower_mark_eV": null, "upper_mark_eV": -0.9}, "La 4f": {"electrons_per_atom": 0.2, "centre_eV": -0.64, "lower_mark_eV": -2.5, "upper_mark_eV": -0.2}, "Ac 6d": {"electrons_per_atom": 1.9, "centre_eV": null, "lower_mark_eV": null, "upper_mark_eV": -0.8}, "Ac 5f": {"electrons_per_atom": 0.4, "centre_eV": -1.91, "lower_mark_eV": -9.4, "upper_mark_eV": -0.3}, "Te 5s": {"electrons_per_atom": 1.7, "centre_eV": -9.48, "lower_mark_eV": -10.2, "upper_mark_eV": -9.3}, "Te 5p": {"electrons_per_atom": 4.8, "centre_eV": -1.13, "lower_mark_eV": -2.0, "upper_mark_eV": -0.4}}, "shares_within_0.3_eV_of_the_valence_band_top_percent": {"Te 5p": 89, "La 4f": 4, "Ac 5f": 2, "La 5d": 2, "Ac 6d": 1, "the rest": 2}, "shares_within_0.3_eV_of_the_conduction_band_bottom_percent": {"La 5d": 58, "Ac 6d": 15, "Te 5p": 7, "La 4f": 4, "the rest": 15}, "shares_of_the_highest_filled_state_percent": {"Te 5p": 89, "La 4f": 7, "Ac 5f": 3, "the rest": 1}, "shares_of_the_lowest_empty_state_percent": {"La 5d": 63, "Ac 6d": 14, "Te 5p": 6, "the rest": 16}}, "structure": {"cell": {"a": 9.494, "c": 25.266}, "sites": [["Rb", "3a", 0, 0, 0], ["Rb", "9e", 0.5, 0, 0], ["La", "9d", 0.5, 0, 0.5], ["Ac", "3b", 0, 0, 0.5], ["Te", "6c", 0, 0, 0.2363], ["Te", "18h", 0.1634, 0.8366, 0.0958]], "relaxed_in": "r²SCAN+rVV10", "starting_structure": "a calculated one from the Alexandria database"}, "ground_state": {"method": "r²SCAN+rVV10", "program": "our DFT code", "energy_above_hull_meV_per_atom": 2, "magnetic_order": "none"}, "notes_on_the_results": {"notes": ["Part of La 5d lies far down, among the s bands, which pull its lower mark down to −8.0 eV, and can pull its centre too, which comes out at −1.89 eV, so neither is given as a value.", "Part of Ac 6d lies far down, among the s bands, which pull its lower mark down to −9.5 eV, and can pull its centre too, which comes out at −2.36 eV, so neither is given as a value.", "The highest energy at which Rb 4p holds most of the states is −10.48 eV, and the next band begins 0.45 eV above that."]}, "run_times": {"this_property": ["Our DFT code, r²SCAN+rVV10 single point with density of states (16 atoms, 4×4×4 k-mesh, 7×7×7 k-mesh for the density of states): 62 s on 16 vCPUs (Intel Xeon)."]}}